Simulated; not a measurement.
{"formula": "LaPd2SbP", "space_group": "P4/nmm", "property": "surface energy and work function", "of": {"face": "(1 0 0)", "termination": "LaPd2SbP, with LaPd2SbP at 2.26 Å beneath it as cut"}, "method": {"name": "r²SCAN on a slab", "program": "dft", "known_error": "In our r²SCAN tests, work functions were 0.2 eV too low on average and up to 0.7 (37 faces of 16 crystals), and five elements' mean surface energies within 21% of measurement; compounds' are untested."}, "notes": ["The surface stress is rough: in our test on one face of a metal, it went from 0.8 to 1.9 N/m with the mesh and the thickness.", "The cut breaks 13.2 La–Pd (3.47 to 3.55 Å), 8.8 La–Sb (3.46 Å), 4.4 La–P (3.22 Å), 4.4 Pd–P (2.45 Å), 4.4 Pd–Pd (3.19 Å) and 4.4 Pd–Sb (2.66 Å) bonds per nm², for the two new faces together.", "The slab is bare and stoichiometric. A learned potential (PET-OMat) chose its cut and starting positions, from which r²SCAN relaxed it. A reconstruction may have been missed, and no other thickness was tried.", "The values leave out spin–orbit coupling."], "values": {"surface_energy_J_per_m2": 0.96, "work_function_eV": 4.13, "tensile_surface_stress_averaged_over_directions_N_per_m": 1.6, "outer_atoms_move_out_from_slab_middle_A": {"La": -0.24, "Pd": {"least": -0.27, "greatest": -0.16}, "Sb": 0.26, "P": 0.11}}, "structure": {"origin_choice": 2, "cell": {"a": 4.516, "c": 10.067}, "sites": [["La", "2c", 0.25, 0.25, 0.2718], ["Pd", "2a", 0.75, 0.25, 0], ["Pd", "2c", 0.25, 0.25, 0.5942], ["Sb", "2c", 0.25, 0.25, 0.8596], ["P", "2b", 0.75, 0.25, 0.5]], "relaxed_in": "r²SCAN", "starting_structure": "a calculated one from the Open Quantum Materials Database", "slab": {"atoms": 30, "thickness_A": 13.5, "surface_cell": {"a": 4.52, "b": 10.07, "gamma": 90.0}}}, "ground_state": {"method": "r²SCAN", "program": "dft", "energy_above_hull_meV_per_atom": 5, "magnetic_order": "none"}, "run_times": {"this_property": ["The learned potential PET-OMat, first guess at the structure, which DFT may not use (10 atoms): 12 s on 4 vCPUs (Intel Xeon).", "The learned potential PET-OMat, screening and relaxations of candidate slabs, 4 runs (at most 112 atoms): from 48 s (1 face) to 6.8 min (13 faces) on 16 vCPUs (AMD EPYC), summing to 9.6 min.", "r²SCAN relaxation in a fixed cell, 6 runs (cell with vacuum): from 73 s (30 atoms, 32 k-points, 6 steps) to 2.8 min (40 atoms, 32 k-points, 5 steps) on 16 vCPUs (Intel Xeon), summing to 12 min.", "r²SCAN single point, 10 runs: from 13 s (20 atoms, 567 k-points) to 1.7 min (40 atoms, 81 k-points, cell with vacuum) on 16 vCPUs, summing to 8.3 min.", "Together these used 7.9 vCPU-hours.", "These runs were for 6 cuts of its faces together."]}}